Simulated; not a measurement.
{"formula": "La3Pt2Si4", "space_group": "C2/m", "property": "relaxed structure and formation energy", "method": {"name": "r²SCAN", "program": "dft", "known_error": "On alloys and other crystals with few anions or none in our tests, it missed measured formation enthalpies by 0.05 eV per atom and volumes by 1.5% on average. Its competing phases and elements may have used any of our builds. Put on one zero, their energies agreed within 0.13 meV per atom in nine of ten, but about one magnetic run in fifty ended in another state."}, "notes": ["A learned potential took the relaxation's first steps, and DFT finished it. No distortion of lower symmetry was looked for, except any that an order of spins or orbitals brings, so the crystal may be unstable against one.", "The values with spin–orbit coupling rest on a further run, with no atom moved. All the others leave it out.", "The hull is built from a list of measured and predicted phases of these elements, in the same method. Most of those were relaxed by a learned potential and then loosely by DFT, which in a few left the potential's cell as it was.", "In our tests the cohesive energies of 22 transition metals missed by 0.4 eV per atom on average, and a compound carries its elements' errors in proportion.", "The states at the Fermi level are averaged over about 0.1 eV.", "A label such as La1 counts that element's sites, in the structure's order.", "The formation energy is relative to double hcp La, fcc Pt and diamond Si.", "Our list of phases has no other structure of this formula, so none was compared."], "structure": {"cell": {"a": 11.467, "b": 4.182, "c": 8.459, "beta": 98.58}, "sites": [["La", "2a", 0, 0, 0], ["La", "4i", 0.3345, 0, 0.3359], ["Pt", "4i", 0.3919, 0, 0.7225], ["Si", "4i", 0.0517, 0, 0.3854], ["Si", "4i", 0.2753, 0, 0.9352]], "relaxed_in": "r²SCAN", "before_relaxation": {"source": "a calculated one from the Alexandria database", "space_group": "C2/m", "cell": {"a": 11.418, "b": 4.198, "c": 8.457, "beta": 99.27}, "sites": [["La", "2a", 0, 0, 0], ["La", "4i", 0.334, 0, 0.3356], ["Pt", "4i", 0.3927, 0, 0.7235], ["Si", "4i", 0.0515, 0, 0.3866], ["Si", "4i", 0.2739, 0, 0.9355]]}}, "values": {"formation_energy_eV_per_atom": -1.132, "energy_above_hull_meV_per_atom": 19, "cohesive_energy_eV_per_atom": 5.78, "band_gap_eV": 0.0, "states_at_fermi_level_per_eV_per_atom": 0.45, "unenhanced_sommerfeld_coefficient_mJ_per_K2_per_mol_of_atoms": 1.07, "density_g_per_cm3": 7.61, "volume_Å3_per_atom": 22.28, "magnetic_order": "none", "formation_energy_with_spin_orbit_eV_per_atom": -1.129, "band_gap_with_spin_orbit_eV": 0.0, "states_at_fermi_level_with_spin_orbit_per_eV_per_atom": 0.46, "dimensions_of_bonding": 3, "is_polar": false, "nearest_neighbours_Å": {"Pt–Si": 2.4, "La–Si": 3.22}, "neighbours": {"La1": "8 Si (2 at 3.22, 2 at 3.28 and 4 at 3.30 Å) and 4 Pt at 3.25 Å", "La2": "8 Si at 3.22 to 3.36 Å and 4 Pt (1 at 3.24, 1 at 3.25 and 2 at 3.31 Å)", "Pt": "3 Si (1 at 2.40 and 2 at 2.41 Å) and 6 La (1 at 3.24, 3 at 3.25 and 2 at 3.31 Å)", "Si1": "2 Pt at 2.41 Å, 1 Si at 2.42 Å and 6 La at 3.22 to 3.33 Å", "Si2": "1 Pt at 2.40 Å, 2 Si at 2.47 Å and 6 La at 3.22 to 3.36 Å"}, "lowest_mixture_of_other_formulas": [{"formula": "La2PtSi3", "space_group": "P6/mmm", "share_of_atoms": 0.667, "formation_energy_eV_per_atom": -1.102, "structure_is_from": "our own calculations"}, {"formula": "LaPtSi", "space_group": "I4_1md", "share_of_atoms": 0.333, "formation_energy_eV_per_atom": -1.249, "structure_is_from": "the Materials Project"}], "energy_above_that_mixture_meV_per_atom": 19}, "notes_on_the_results": {"notes": ["The relaxed crystal is itself among the listed phases, one from Alexandria.", "No lower state came from starting with parallel or opposed spins."]}, "run_times": {"relaxation_and_ground_state": ["The learned potential PET-MAD, first guess at the structure, which DFT may not use (9 atoms): 8 s on 4 vCPUs (AMD EPYC).", "r²SCAN single point, 4 runs (9 atoms): from 12 s (162 k-points, light settings) to 17 s (240 k-points, light settings) on 4 vCPUs (AMD EPYC), summing to 60 s.", "r²SCAN single point, 9 runs: from 7 s (9 atoms, 162 k-points, spin-polarised, light settings) to 28 s (18 atoms, 120 k-points, spin-polarised, light settings) on 16 vCPUs (AMD EPYC), summing to 1.9 min.", "r²SCAN relaxation (9 atoms, 200 k-points, 5 steps): 13 s on 16 vCPUs (AMD EPYC).", "r²SCAN single point with band energies (9 atoms, 240 k-points, bands at 347 k-points): 16 s on 16 vCPUs (AMD EPYC).", "r²SCAN single point with density of states (9 atoms, 108 k-points, 864-point k-mesh for the density of states): 9 s on 16 vCPUs (AMD EPYC).", "r²SCAN+SOC single point with density of states (9 atoms, 108 k-points, 864-point k-mesh for the density of states): 39 s on 16 vCPUs (AMD EPYC).", "Together these used 56 vCPU-minutes."]}}